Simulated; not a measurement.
{"formula": "Ba2ReH7", "space_group": "Fmm2", "property": "refractive index and optical absorption", "method": {"name": "r²SCAN by independent particles, moved to HSE06's gap, without excitons, local fields, phonons or spin–orbit coupling", "program": "dft", "known_error": "In our tests on 54 crystals with direct gaps over 1.2 eV, it missed the refractive index measured below the gap by 3% on average, while Abbe numbers were about a quarter too high, and absorption near the edge was often only half the measured."}, "notes": ["If p, d or f levels of Re form a band edge, spin–orbit coupling mixes them, which can brighten a weak or forbidden transition, though not one that parity forbids, and can shrink the spread between polarisations.", "The onsets share the error of HSE06's gap. In our tests on 150 semiconductors to which it gave 1 to 4 eV, HSE06 missed the measured gap by 0.3 eV on average, and was up to about 1 eV too narrow in ionic ones.", "Coordinates of k are in the reciprocal axes of the conventional cell.", "The remaining notes are on the crystal's structure and ground state.", "The gap in r²SCAN is typically 20 to 30% too narrow, by our tests.", "With spin–orbit coupling a gap in r²SCAN is usually too narrow, so it needn't be nearer the real one than the gap without."], "values": {"refractive_index_at_long_wavelengths": 2.08, "electronic_permittivity": 4.31, "refractive_index_at_589_nm": 2.19, "refractive_index_at_589_nm_by_polarisation": {"along a": 2.16, "along b": 2.26, "along c": 2.16}, "birefringence_at_long_wavelengths": 0.049, "birefringence_at_589_nm": 0.097, "abbe_number": null, "onset_of_direct_absorption_at_1_per_μm_eV": 2.62, "onset_above_band_gap_eV": 0.23, "onset_of_direct_absorption_at_10_per_μm_eV": 3.07, "direct_absorption_at_589_nm_per_μm": 0, "efficiency_of_an_ideal_solar_cell_0.5_μm_thick_by_direct_absorption_percent": 8.9}, "structure": {"cell": {"a": 8.201, "b": 8.696, "c": 8.097}, "sites": [["Ba", "8b", 0.25, 0.25, 0], ["Re", "4a", 0, 0, 0.2461], ["H", "4a", 0, 0, 0.4663], ["H", "8c", 0, 0.2058, 0.2469], ["H", "8d", 0.1096, 0, 0.0698], ["H", "8d", 0.2085, 0, 0.2945]], "relaxed_in": "r²SCAN", "starting_structure": "a guess, made by putting other elements into another crystal's structure, and relaxing or resizing it with learned potentials"}, "ground_state": {"method": "r²SCAN", "program": "dft", "energy_above_hull_meV_per_atom": 0, "magnetic_order": "none"}, "notes_on_the_results": {"notes": ["Every transition is moved up by 0.68 eV, which makes the least direct gap 2.61 eV, as in HSE06. The band gap in HSE06 is 2.39 eV, and without phonons nothing is absorbed between the two.", "The transition across r²SCAN's least direct gap, at a point near k = (0.86, 0, 0), is weak: its Kane energy 2|p|²/m is 0.30 eV, as a mean over polarisations (0.00 along a, 0.90 along b and 0.00 along c). No transition at that point up to 3.0 eV higher has a mean Kane energy of 1 eV.", "Some polarisation reaches 1 per μm at 2.61 eV, and at 2.86 eV all of them do, a spread of 0.25 eV. By axis, it is first reached at 2.86 eV along a, 2.61 eV along b and 2.83 eV along c.", "Up to 10 eV, the mean ε₂, smoothed by 0.1 eV, has 5 peaks, of which the lowest in energy and the most prominent are 1.8 at 3.2 eV, 2.0 at 5.0 eV, 5.9 at 7.4 eV and 6.6 at 8.4 eV.", "The mean index rises by 0.1592 from 656 to 486 nm, for an Abbe number of 7.5, which doesn't count, since the crystal absorbs at or near those wavelengths.", "Sunlight (AM1.5G) offers 7.6 mA/cm² above the band gap of 2.39 eV, of which a film 500 nm thick on a mirror, with no reflection at its front, absorbs 4.7 by direct transitions. With only the radiative loss of a perfect absorber with that gap, a film's efficiency would be 8.9%.", "Spin–orbit coupling, which is left out, narrows the band gap by 0.12 eV, but hardly changes the least direct one.", "The remaining notes are on the crystal's structure and ground state.", "The crystal's relaxation began in space group Cm with 10 atoms in the primitive cell, and ended within 0.03 Å of the higher symmetry of space group Fmm2."]}, "run_times": {"this_property": ["HSE06 single point with band energies (10 atoms, 4×4×4 k-mesh, bands at 5 k-points): 10 s on 16 vCPUs (AMD EPYC).", "r²SCAN single point with independent-particle optics (10 atoms, 5×5×5 k-mesh, 68 bands, k·p interpolation between the k-points): 46 s on 4 vCPUs (Intel Xeon).", "r²SCAN single point with independent-particle optics (10 atoms, 5×5×5 k-mesh, 1 k-point for the optics, 30 empty bands): 18 s on 4 vCPUs (Intel Xeon).", "Together these used 6.9 vCPU-minutes."]}}